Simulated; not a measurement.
{"formula": "CsPuCl14", "space_group": "C2", "property": "Bader charges", "method": {"name": "r²SCAN+rVV10, with Bader's analysis of the density", "program": "our DFT code", "known_error": "In our tests on over 100 crystals, our DFT code's and VASP's mean charges of an element differed by 0.01 e in the median, and by about 0.3 e at most, in perchlorates, where our DFT code's match a calculation with all the electrons."}, "notes": ["Sites are numbered by element in the order of the structure's list, and are given only where an element's atoms differ by 0.05 e or more.", "A Bader charge is not an oxidation state: in a salt it's usually smaller, and in an alloy it also counts how the atoms share the space.", "Our own script averages the atoms' charges, and gives any maximum of the density on a bond between two like atoms of a non-metal or metalloid to those atoms.", "Electrons between the atoms, as in an electride, count as an atom's unless the density has a maximum there.", "The values leave out spin–orbit coupling.", "The remaining notes are on the crystal's structure and ground state.", "A partly filled 5f shell has several states in r²SCAN, and a calculation can end in one that is up to 0.1 eV per atom above the lowest, with another gap and another ranking of the magnetic orders.", "r²SCAN+rVV10 can give a metal moments that are too large, or that the real one lacks, and can choose the wrong order."], "caution": "The crystal's structure or ground state is in some doubt; see the notes after the results.", "structure": {"cell": {"a": 9.288, "b": 14.278, "c": 7.409, "beta": 100.44}, "sites": [["Cs", "2a", 0, 0, 0], ["Pu", "2a", 0, 0.6721, 0], ["Cl", "2b", 0, -0.054, 0.5], ["Cl", "2b", 0, 0.4494, 0.5], ["Cl", "4c", 0.055, 0.2297, 0.7979], ["Cl", "4c", 0.104, 0.6748, 0.3326], ["Cl", "4c", 0.1288, 0.1803, 0.3586], ["Cl", "4c", 0.1843, 0.7964, 0.9499], ["Cl", "4c", 0.1584, 0.5408, 0.9319], ["Cl", "4c", 0.2546, 0.9144, 0.4916]], "relaxed_in": "r²SCAN+rVV10", "starting_structure": "a calculated one from the Alexandria database"}, "values": {"mean_charges_e": {"Cs": 0.89, "Pu": 2.28, "Cl": -0.23}, "charges_of_unlike_sites_e": {"Cl1": -0.14, "Cl2": 0.01, "Cl3": 0.02, "Cl4": -0.45, "Cl5": 0.0, "Cl6": -0.51, "Cl7": -0.52, "Cl8": -0.06}, "mean_basin_volumes_Å3": {"Cs": 36.2, "Pu": 16.5, "Cl": 29.9}}, "ground_state": {"method": "r²SCAN+rVV10", "program": "our DFT code", "energy_above_hull_meV_per_atom": 114, "magnetic_order": "ferromagnetic", "kind_of_order_is_decided_in_this_method": false}, "notes_on_the_results": {"notes": ["The basins leave out 3% of the cell, where the density is under 0.001 electrons per bohr³.", "The remaining notes are on the crystal's structure and ground state.", "The crystal's relaxation moved far from the starting structure.", "The ground state's moments on plutonium are the spins alone, without the orbital moments that spin–orbit coupling brings. The real moments on plutonium, and their order, may be quite different, or they may vanish.", "The magnetic order is undecided, since the lowest states are too close to rank with confidence.", "r²SCAN puts the filled 5f levels of plutonium too high and the empty ones too low, which can close a gap, and then makes its magnetic order unreliable. Such salts are usually insulators, so the real crystal may well have a gap."]}, "run_times": {"this_property": ["Our DFT code, r²SCAN+rVV10 single point with Bader charges (16 atoms, 216 k-points, spin-polarised): 5.5 min on 16 vCPUs (Intel Xeon)."]}}